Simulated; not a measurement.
{"formula": "LiAcAsH", "space_group": "P4/nmm", "property": "band gap", "method": {"name": "HSE06, without phonons or spin–orbit coupling, but for the values that name the coupling", "program": "dft", "known_error": "In our tests on 27 semiconductors to which it gave under 1 eV, HSE06 missed the measured gap by 0.2 eV on average."}, "notes": ["The change that spin–orbit coupling makes to the gap is from HSE06 made self-consistent with it."], "values": {"band_gap_eV": 0.97, "gap_type": "indirect", "valence_top_at": "Z", "conduction_bottom_at": "Γ", "least_direct_gap_eV": 1.03, "least_direct_gap_at": "Z", "band_gap_with_spin_orbit_eV": 0.94, "least_direct_gap_with_spin_orbit_eV": 1.01}, "structure": {"origin_choice": 2, "cell": {"a": 4.25, "c": 8.583}, "sites": [["Li", "2a", 0.75, 0.25, 0], ["Ac", "2c", 0.25, 0.25, 0.3295], ["As", "2c", 0.25, 0.25, 0.8144], ["H", "2b", 0.75, 0.25, 0.5]], "relaxed_in": "r²SCAN", "starting_structure": "a calculated one from the Alexandria database"}, "ground_state": {"method": "r²SCAN", "program": "dft", "energy_above_hull_meV_per_atom": 0, "band_gap_eV": 0.85, "band_gap_with_spin_orbit_eV": 0.83, "magnetic_order": "none"}, "run_times": {"this_property": ["HSE06 single point with band energies (8 atoms, 128 k-points, bands at 2 k-points): 19 s on 16 vCPUs (AMD EPYC).", "HSE06 single point (8 atoms, 32 k-points): 8 s on 16 vCPUs (AMD EPYC).", "HSE06+SOC single point (8 atoms, 32 k-points): 2.1 min on 16 vCPUs (AMD EPYC).", "Together these used 42 vCPU-minutes."]}}